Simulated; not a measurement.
{"step": "Ru(Me-amd)2(CO)2* → Ru(Me-amd)(CO)2* + Me-amd*", "covered_by": "Me-amd*, 2 in the cell, or 1.3 a nm²", "abbreviations": {"Me-amd": "N,N'-dimethylacetamidinate, C4H9N2"}, "face": "Ru(0001)", "about": "Part of a network of reactions for the thermal atomic layer deposition of Ru on itself. The slab was cut from the crystal at rev-vdW-DF2's lattice (a = 2.711, c = 4.276 Å), and is 6.4 Å thick, with its lowest 50% of atoms held. In rev-vdW-DF2's tests of this slab with Cl, CO and an adatom, a finer k-mesh than the energies' moved an energy of adsorption by up to 0.01 eV (0.5%), a wider cell (where the site was the same) by 0.01 eV (0.6%), and more held layers by 0.07 eV (3.3%), where the percentages are of those energies' mean size.", "method": "Plane-wave PAW DFT in our DFT code. rev-vdW-DF2 made the structures and vibrations, from starts that learned potentials proposed, and r²SCAN+rVV10, optB88-vdW and RPBE are single points on those structures. optB88-vdW is close kin to rev-vdW-DF2, so their agreement shows little. RPBE has no dispersion, so it binds large fragments too weakly, to the slab and to each other. A star marks what is adsorbed. Energies are electronic, with no zero-point energy unless they say so. PET-MAD ran with D3 dispersion. The slab is Ru100, with its lowest 50 atoms held, in a cell of 1.59 nm² by 27.5 Å, with a dipole correction. Its k-mesh is 2×2 shifted for structures and 3×3 shifted for energies, which are extrapolated from a Gaussian smearing of 0.2 eV. Each energy had a search for lower electronic states. rev-vdW-DF2's also tested for a magnet, and the other methods have spin only where it found one. In a bond or a structure the slab's atoms are marked (s) and the layer's (l), and z is from the slab's highest atom under the layer alone. Atoms count as bonded within 1.22 times the sum of their covalent radii plus 0.1 Å, and hollows of different stacking aren't told apart. Wavenumbers are with the slab held still, so by the reduced mass the stretch of a bond to one of its atoms is too low, by up to about half where that atom is much the lighter. The layer is held still too, so the stretch of a heavy atom's bond to one of its light atoms can be several times too low. The layer's copies are spectators, and whatever the equation names is added to them. Every structure has that same count, which stay whole on the slab but are arranged anew, and its energy is taken against the layer alone, as its own search arranged it, which needn't be the lowest way. What is added can squeeze the spectators into the rest of a small cell, which can cost more than on a wide face at this coverage. Only a metal atom that is added, bare or in a complex, may bond to spectators, and not if one of its ligands is their like. Any other bond to one counts as another species, and so as another step. Whether such a layer would form, or last at a process's temperature, isn't tested here. Each reactant and product is at its lowest found, in a cell of its own with the whole layer. But Ru(Me-amd)2(CO)2* was sought by landing the free molecule, so a lower form may lie behind a barrier. A path may pass through such a form, and the values still count from the given one.", "the_layer_alone_in_rev-vdW-DF2": {"copies_by_their_bonds": {"N to 1 Ru; N to 2 Ru": 2}}, "search": "The learned potential PET-MAD began 32 scans, tried tops in 160 further arrangements of the spectators, and refined the lowest. A further search put DFT's top on the clean face among the spectators. Another search began from a low pose of Ru(Me-amd)2(CO)2* that DFT had relaxed. DFT tried only the lowest few paths, and a lower one may exist. Moves between sites, of the spectators too, are taken to be faster than the step.", "known_errors": ["Against 15 barriers of small molecules on Ru, Rh, Ir and NiAl, derived from measurements (three are those of functionals that match molecular beams, one of them RPBE), the mean absolute error was 0.41 eV (46% of the mean size) in rev-vdW-DF2, 0.50 (55%) in r²SCAN+rVV10, 0.35 (39%) in optB88-vdW and 0.16 (18%) in RPBE. On average rev-vdW-DF2 put the 7 from the gas 0.56 eV (77%) too low, the 5 splittings on the surface 0.29 eV (31%) too low and the 3 recombinations 0.28 eV (22%) too high. In rev-vdW-DF2, 29 differences between them of over 0.2 eV (0.87 on average) were 58% off, and 86% had the right sign. So rev-vdW-DF2 missed our pass mark (0.2 eV and 25%, with differences under 50% off and 85% right in sign). RPBE met it. Trends between faces are barely tested. No measured case had a halogen, a precursor or a large ligand, or was on Mo or a silicide.", "In all 26 whole reactions that were checked against tabulated enthalpies (of metal halides, carbonyls and RuO₄), all four methods put the way from the gaseous precursor to the film too far uphill, by a mean 1.6 to 1.9 eV a molecule (47% to 57% of the mean size). Their spread doesn't show this error, and how it's shared among the steps is unknown.", "That check is of clean faces. Among spectators only two values were checked, water's binding among O on Ru and CO's barrier to burning among O on Rh (with 0.44 of a layer, against the measured 0.5), and the mean absolute error was 0.18 eV (20% of the mean size) in rev-vdW-DF2, 0.33 (37%) in r²SCAN+rVV10, 0.18 (21%) in optB88-vdW and 0.27 (30%) in RPBE. These are too few for a pass.", "A lower arrangement may exist. A fragment that is no step's reactant has seldom had such a start.", "Of 161 random states and tops on covered faces, a search twice as long from another seed found one lower by over 0.1 eV for 29 (18%), by 1.12 eV at most, and only a higher one for 25. It found one for 1 of the 2 that had none.", "In 14 random cases with no spin in the narrower cells, VASP's r²SCAN+rVV10 gave the saddles' heights over their two ends within 0.008 eV of this program's on average (1.0% of their mean size), and 0.04 eV at worst."], "outcome": "The top is a saddle that was converged on DFT's forces, with a negative curvature along its mode. DFT relaxations from its two sides gave the structures before and after it. Those could stop at 0.05 eV/Å, so either may be a shelf and no true minimum.", "top_above_the_reactants_eV": {"covered": {"rev-vdW-DF2": 0.41, "r²SCAN+rVV10": 0.41, "optB88-vdW": 0.4, "RPBE": 0.31, "range": "0.10 eV, 26% of their mean size (0.01 eV without RPBE)"}, "clean": {"rev-vdW-DF2": 0.33, "r²SCAN+rVV10": 0.4, "optB88-vdW": 0.22, "RPBE": -0.04}}, "top_above_the_free_molecule_eV": {"covered": {"rev-vdW-DF2": -3.84, "r²SCAN+rVV10": -4.56, "optB88-vdW": -3.99, "RPBE": 0.26, "range": "4.82 eV, 152% of their mean size (0.72 eV without RPBE)", "signs": "differ, but only by RPBE's"}, "clean": {"rev-vdW-DF2": -4.39, "r²SCAN+rVV10": -5.13, "optB88-vdW": -4.39, "RPBE": -0.83}}, "rise_of_the_top_from_the_clean_face_eV": {"rev-vdW-DF2": 0.55, "r²SCAN+rVV10": 0.57, "optB88-vdW": 0.4, "RPBE": 1.08, "range": "0.68 eV, 105% of their mean size (0.17 eV without RPBE)", "signs": "agree"}, "entrance": "PET-MAD pressed the molecule through the layer onto the slab and lifted it off in several ways, and DFT relaxed only the highest point of the lowest one or two, with the height of its centre held and springs that keep its bonds from stretching far, which can raise it. A point whose layer then moved by over 0.8 Å is passed over, so the easiest way in may be lower. It lay 4.5 Å from the slab, and at -0.22 eV against the free molecule in rev-vdW-DF2. So no clear barrier over the gas was seen, but the potential may hide one further in. The layer moved by up to 0.6 Å in that relaxation, so a point further in may lie higher.", "rates": {"about": "By transition-state theory, at kT/h over the highest in free energy of the top and the two sides, with no tunnelling, diffusion or count of equivalent paths. Where two fragments meet, a constant is per site, and is to be multiplied by both coverages. The adsorbate's atoms vibrate harmonically on a rigid slab, with imaginary modes and those under 50 cm⁻¹ raised to that, which understates the entropy of what is loosely bound. They leave out the layer's own vibrations and the entropy of its arrangements. The products apart have no energy here, so no rise to them is counted.", "°C": [200, 300, 400], "forward": {"rev-vdW-DF2_zero_point_change_to_the_top_eV": -0.03, "rev-vdW-DF2_prefactor_over_the_top_at_300_°C_per_s": "1.1e+13", "log10_rate_constant_per_s": {"rev-vdW-DF2": [9.0, 9.7, 10.2], "r²SCAN+rVV10": [9.0, 9.7, 10.2], "optB88-vdW": [9.0, 9.8, 10.3], "RPBE": [10.1, 10.6, 11.0], "range": [1.1, 0.9, 0.8], "range_without_RPBE": [0.0, 0.1, 0.1]}}, "from_the_gas": {"about": "Of an ideal gas that is trapped at every collision, and then either leaves or takes this step, on 15 sites a nm². It assumes a free way to where the path begins, which may be a ready hole in the layer, so the real chance may be orders of magnitude lower.", "collisions_per_site_and_s_at_10_Pa": [4500.0, 4100.0, 3700.0], "log10_chance_per_collision_if_the_way_in_is_free": {"rev-vdW-DF2": [0.0, 0.0, 0.0], "r²SCAN+rVV10": [0.0, 0.0, 0.0], "optB88-vdW": [0.0, 0.0, 0.0], "RPBE": [-14.7, -14.2, -13.8], "range": [14.7, 14.2, 13.8], "range_without_RPBE": [0.0, 0.0, 0.0]}}}, "in_rev-vdW-DF2": {"apart": {"Ru(Me-amd)2(CO)2*": "Ru to 2 Ru; N to 1 Ru (×3); N to 2 Ru; C to 1 Ru"}, "along_the_path": {"before": {"eV_against_the_top_on_the_structures_mesh": -0.39, "parting_Ru1–N12_Å": 2.22, "bonded": "Ru to 2 Ru; N to 1 Ru (×3); N to 2 Ru; C to 1 Ru"}, "top": {"eV_against_the_top_on_the_structures_mesh": 0.0, "parting_Ru1–N12_Å": 3.1, "bonded": "Ru to 3 Ru; N to 1 Ru (×3); N to 2 Ru; C to 1 Ru"}, "after": {"eV_against_the_top_on_the_structures_mesh": -0.15, "parting_Ru1–N12_Å": 3.81, "bonded": "Ru to 4 Ru; N to 1 Ru (×3); N to 2 Ru; C to 3 Ru; O to 1 Ru"}}, "at_the_top": {"bonds_to_the_slab_Å": {"Ru1–Ru(s)": [2.62, 2.83, 3.01], "N6–Ru(s)": [2.1], "N12–Ru(s)": [2.11], "N21–Ru(s)": [2.18, 2.35], "N27–Ru(s)": [2.11], "C34–Ru(s)": [2.03]}, "own_bonds_Å": {"C2–N6": 1.47, "N6–C7": 1.34, "C7–C8": 1.51, "C7–N12": 1.34, "N12–C13": 1.46, "C17–N21": 1.47, "Ru1–C22": 2.16, "N21–C22": 1.41, "C22–C23": 1.51, "Ru1–N27": 2.07, "C22–N27": 1.4, "N27–C28": 1.47, "Ru1–C32": 1.86, "C32–O33": 1.18, "Ru1–C34": 1.97, "C34–O35": 1.23}, "bader_charge_e": -1.29, "bader_charges_e": {"Ru1": 0.64, "C2": 0.32, "N6": -1.08, "C7": 1.0, "C8": 0.01, "N12": -1.08, "C13": 0.32, "C17": 0.32, "N21": -0.99, "C22": 0.64, "C23": 0.04, "N27": -0.99, "C28": 0.3, "C32": 0.79, "O33": -1.16, "C34": 0.55, "O35": -1.13}, "work_function_eV": {"the_layer_alone": 3.5, "with_it": 3.41}, "wavenumbers_cm-1": "59i 49 59 84 89 94 102 112 123 138 147 156 161 166 187 198 208 211 221 244 246 251 257 266 286 299 310 323 374 385 396 404 416 444 456 460 466 498 507 518 522 536 549 578 611 745 799 920 956 996 1003 1009 1016 1051 1065 1075 1079 1085 1091 1095 1117 1120 1124 1238 1295 1335 1342 1350 1352 1361 1377 1388 1390 1402 1406 1413 1418 1420 1423 1430 1432 1443 1454 1460 1471 1533 1867 2745 2867 2868 2890 2918 2920 2925 2925 2949 2954 2956 2973 2977 2982 2998 3035 3066 3073", "to_the_nearest_spectators_Å": ["H24–H(l) 2.30", "O35–C(l) 2.98"], "structure_Å": "Ru1 0.00 0.00 2.29; C2 -4.08 3.02 2.88; H3 -4.90 2.59 2.27; H4 -4.02 2.43 3.81; H5 -4.38 4.05 3.13; N6 -2.84 2.98 2.10; C7 -1.68 3.17 2.75; C8 -1.67 3.54 4.22; H9 -1.28 2.72 4.84; H10 -1.01 4.41 4.39; H11 -2.66 3.81 4.59; N12 -0.51 3.06 2.11; C13 0.70 3.45 2.83; H14 1.58 3.04 2.30; H15 0.74 3.07 3.86; H16 0.81 4.55 2.84; C17 -3.54 -0.20 2.59; H18 -4.15 0.46 1.94; H19 -3.12 0.46 3.37; H20 -4.23 -0.93 3.05; N21 -2.46 -0.87 1.84; C22 -1.53 -1.46 2.72; C23 -1.98 -1.97 4.07; H24 -2.57 -2.89 3.92; H25 -1.12 -2.20 4.71; H26 -2.60 -1.24 4.60; N27 -0.40 -2.03 2.11; C28 0.40 -3.00 2.88; H29 0.65 -2.62 3.88; H30 1.33 -3.16 2.32; H31 -0.14 -3.96 2.95; C32 0.24 0.39 4.09; O33 0.43 0.67 5.21; C34 1.90 0.21 1.82; O35 3.05 0.23 2.25; Ru(s) -0.26 -1.95 0.01; Ru(s) -1.66 0.38 0.02; Ru(s) 1.12 0.49 -0.03; Ru(s) -2.99 2.82 0.01; Ru(s) -0.31 2.83 0.02; Ru(s) -2.99 -1.87 -0.02; H(l) -4.83 -3.34 3.82; C(l) 5.73 -0.93 2.85"}}, "notes": ["The two faces' tops are bound in unlike ways, so their difference includes a change of path.", "Where a top lies below the reactants or the products, the barrier is only the rise to the higher of those."], "run_times": ["a search for a fragment's layers with the learned potential PET-MAD (220 atoms): 5,787 s on 16 vCPUs (AMD EPYC).", "anneals by molecular dynamics, and relaxations with a learned potential, and not DFT (130 atoms): 128 s on one shared H100.", "relaxations with a learned potential, and not DFT (130 atoms): 2 s on one shared H100.", "rev-vdW-DF2 relaxation of a slab in our DFT code, 5 runs (130 atoms): 313 to 534 s each on 16 vCPUs (AMD EPYC).", "rev-vdW-DF2 single point on a slab in our DFT code, with a search for lower electronic states, 3 runs (130 atoms): 183 to 1,087 s each on 16 vCPUs (AMD EPYC, Intel Xeon).", "a search for a fragment's poses with the learned potential PET-MAD (135 atoms): 962 s on 16 vCPUs (AMD EPYC).", "a search for a step's saddles with the learned potential PET-MAD, 5 runs (135 to 165 atoms): 1,305 to 6,613 s each on 16 vCPUs (AMD EPYC, Intel Xeon).", "a search for a fragment's poses among spectators with the learned potential PET-MAD (165 atoms): 3,494 s on 16 vCPUs (Intel Xeon).", "rev-vdW-DF2 search for a saddle and its ends in our DFT code, with the learned potential PET-MAD choosing the steps, 3 runs (165 atoms): 2,643 to 7,768 s each on 16 vCPUs (AMD EPYC, Intel Xeon).", "r²SCAN+rVV10 single point on a slab in our DFT code, with a search for lower electronic states, 2 runs (130 to 165 atoms): 663 to 761 s each on 16 vCPUs (Intel Xeon).", "optB88-vdW single point on a slab in our DFT code, with a search for lower electronic states, 2 runs (130 to 165 atoms): 175 to 302 s each on 16 vCPUs (AMD EPYC, Intel Xeon).", "RPBE single point on a slab in our DFT code, with a search for lower electronic states, 2 runs (130 to 165 atoms): 148 to 243 s each on 16 vCPUs (Intel Xeon).", "a run of our DFT code that needed more memory (165 atoms): 461 s on 16 vCPUs (Intel Xeon).", "rev-vdW-DF2 single point on a slab in our DFT code, with a search for lower electronic states (165 atoms): 500 s on 32 vCPUs (AMD EPYC).", "rev-vdW-DF2 force constants of an adsorbate by finite differences in our DFT code, 6 runs (165 atoms): 1,158 to 5,299 s each on 16 vCPUs (AMD EPYC, Intel Xeon)."]}